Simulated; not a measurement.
{"material": "amorphous Si₈₀Ti₂₀ oxide", "family": "silicate glasses and oxynitrides", "design": {"base": "Si", "second": "Ti", "second_percent": 20, "third": null, "third_percent": 0, "fourth": null, "fourth_percent": 0, "nitrogen": 0}, "nominal_atomic_percent": {"O": 66.67, "Si": 26.67, "Ti": 6.67}, "method": "One cell of this glass, which learned potentials quenched from the melt and DFT then relaxed. One cell's values scatter about the glass's. Springs kept the hot anions from pairing. So fast a quench leaves more disorder than a real glass has, and the composition may really crystallise or unmix. VASP then calculated the cells in r²SCAN+rVV10 at one k-point, without spin. A cell counts as relaxed if no force is over 0.15 eV/Å. A learned potential proposes how the ions follow a strain or a field, and directions in which it slides are pinned. That can leave one cell's modulus a fifth too high. The moduli are Voigt's averages, an upper bound. Neighbours are counted within 1.32 times the cation's usual distance to its three nearest anions, and their means are over the cations. The mean bond length averages each kind of bond's median. The formation energy is from the elements' crystals and molecules, whose runs had their own cutoff and k-meshes, with no correction. The electrons' responses are plain r²SCAN's. The spectrum is of independent electrons on a finer mesh, with the empty bands raised by HSE06's shift. Tauc's line is fitted where α is 30,000 to 200,000 per cm, and no gap is given where it ends well below the cells' lowest transitions. The index is at 633 nm, from ε∞ in a finite field, with that spectrum's dispersion.", "check_against_measurements": {"summary": "Against measurements on dense films and bulk glasses of oxides and oxynitrides, this method's mean error, and its root-mean-square error in a change, were: density 1% low and 5% (45 cases); Young's modulus 18% low and 21% (29 cases); index 1% high and 3% (34 cases); dielectric constant κ 3% low and 37% (76 cases); Tauc gap 13% low and 23% (31 cases, and 1 with no value). Over amorphous materials of all sorts, they were 1% high and 2% for 50 bond lengths, and 1% high and 13% for 53 coordination numbers. No formation energy or thermal conductivity was compared.", "properties": {"density": {"bar": "met", "least_change_taken_as_resolved": "12%"}, "Young's modulus": {"bar": "missed, with an error in a change of 21% (23% among films), against a bar of 11% and 64% for predicting no change", "least_change_taken_as_resolved": "26%"}, "refractive index": {"bar": "missed, with an error in a change of 4.1% among films, against a bar of 3.5% and 19% for predicting no change", "least_change_taken_as_resolved": "7%"}, "dielectric constant κ": {"bar": "missed, with an error in a change of 37% (45% among films), against a bar of 15% and 90% for predicting no change", "least_change_taken_as_resolved": "45%"}, "Tauc gap": {"bar": "missed, with an error in a change of 23%, against a bar of 9% and 39% for predicting no change", "least_change_taken_as_resolved": "26%"}, "mean bond length": {"bar": "missed, with an error in a change of 2.7% among films, against a bar of 2% and 22% for predicting no change", "least_change_taken_as_resolved": "4%"}, "mean coordination number": {"bar": "missed, with an error in a change of 13% (15% among films), against a bar of 10% and 69% for predicting no change", "least_change_taken_as_resolved": "17%"}}}, "atoms_in_the_cell": {"O": 68, "Si": 27, "Ti": 7}, "density_g_per_cm3": 2.484, "youngs_modulus_gpa": 56.608, "mean_coordination": 4.176, "mean_bond_length_angstrom": 1.675, "formation_energy_ev_per_atom": -3.025, "bulk_modulus_gpa": 40.429, "shear_modulus_gpa": 22.346, "failures": [], "structure_from_the_learned_potential": {"cubic_cell_side_angstrom": 11.36, "positions_angstrom": {"O": [[10.799, 10.734, 4.596], [2.055, 2.304, 0.085], [6.596, 10.78, 0.234], [3.095, 1.238, 9.475], [8.405, 3.42, 4.048], [10.807, 3.943, 1.954], [4.773, 1.239, 0.348], [2.439, 5.419, 5.58], [6.254, 2.062, 4.839], [4.369, 1.559, 6.712], [4.22, 9.704, 4.487], [9.412, 4.745, 7.623], [4.897, 6.349, 9.873], [10.446, 10.344, 0.269], [8.252, 9.188, 1.206], [7.639, 10.082, 7.441], [10.89, 6.554, 6.621], [6.394, 4.576, 2.89], [11.073, 6.281, 3.594], [4.128, 10.033, 0.071], [5.172, 7.407, 3.712], [1.629, 11.001, 11.172], [11.007, 6.429, 1.066], [8.306, 9.583, 9.971], [3.362, 5.574, 3.173], [10.375, 8.811, 2.404], [0.723, 4.535, 7.884], [1.147, 8.767, 0.721], [9.375, 11.287, 2.51], [8.689, 0.99, 4.88], [9.963, 2.319, 8.092], [10.885, 1.821, 3.734], [7.877, 3.535, 9.305], [2.054, 11.084, 5.179], [1.98, 6.893, 7.729], [1.011, 8.552, 3.929], [0.38, 0.67, 7.016], [4.458, 3.733, 1.192], [7.857, 2.835, 6.667], [4.058, 5.365, 7.631], [2.736, 10.702, 2.597], [9.775, 11.15, 8.513], [0.436, 9.303, 9.483], [4.078, 3.508, 4.835], [1.663, 3.671, 3.776], [5.006, 10.207, 7.214], [6.817, 4.408, 0.238], [3.247, 7.948, 1.979], [6.295, 8.557, 5.755], [4.496, 3.696, 9.756], [8.231, 5.938, 4.594], [8.719, 5.394, 2.143], [6.384, 8.172, 10.971], [0.581, 9.388, 6.478], [2.519, 10.702, 7.781], [2.473, 5.294, 9.768], [0.355, 1.206, 9.621], [7.517, 6.125, 9.729], [9.666, 8.543, 8.045], [9.397, 4.758, 11.096], [6.245, 8.034, 8.339], [9.921, 8.362, 5.05], [4.051, 0.98, 4.127], [3.886, 7.578, 6.028], [10.754, 4.333, 5.402], [5.349, 0.017, 9.407], [0.087, 6.666, 9.317], [5.162, 6.228, 1.362]], "Si": [[5.729, 4.704, 1.398], [10.845, 4.935, 6.907], [6.273, 7.17, 9.703], [8.825, 9.872, 8.494], [3.268, 10.945, 4.119], [9.92, 0.537, 3.925], [2.93, 4.514, 4.319], [4.038, 5.139, 9.251], [7.907, 4.714, 10.44], [10.811, 0.99, 8.306], [1.307, 5.767, 8.784], [11.285, 9.235, 4.901], [5.176, 11.225, 10.989], [4.235, 6.792, 2.55], [7.36, 9.415, 11.254], [9.59, 9.97, 1.605], [10.019, 5.149, 1.192], [0.479, 9.83, 11.004], [3.146, 6.335, 6.694], [4.677, 2.034, 5.183], [1.769, 1.11, 10.38], [6.275, 9.235, 7.234], [4.892, 8.337, 4.995], [8.717, 3.322, 7.94], [7.801, 2.328, 5.124], [1.429, 10.85, 6.642], [7.895, 4.854, 3.425]], "Ti": [[0.315, 7.625, 2.34], [9.93, 6.579, 4.929], [3.853, 2.686, 11.187], [4.131, 0.267, 8.028], [2.85, 9.572, 1.225], [11.359, 8.091, 8.144], [11.242, 3.578, 3.681]]}}, "structure_relaxed_by_dft": {"cubic_cell_side_angstrom": 11.339, "positions_angstrom": {"O": [[10.798, 10.698, 4.595], [2.059, 2.297, 0.091], [6.617, 10.762, 0.256], [3.107, 1.234, 9.458], [8.383, 3.403, 4.023], [10.796, 3.934, 1.956], [4.792, 1.255, 0.34], [2.413, 5.437, 5.563], [6.236, 2.043, 4.839], [4.343, 1.547, 6.703], [4.241, 9.707, 4.429], [9.399, 4.752, 7.612], [4.891, 6.34, 9.859], [10.439, 10.335, 0.257], [8.278, 9.135, 1.209], [7.604, 10.093, 7.432], [10.886, 6.551, 6.607], [6.37, 4.582, 2.876], [11.047, 6.27, 3.598], [4.149, 10.019, 0.106], [5.135, 7.384, 3.699], [1.646, 10.97, 11.133], [11.01, 6.426, 1.086], [8.296, 9.553, 9.953], [3.339, 5.542, 3.155], [10.44, 8.811, 2.401], [0.733, 4.529, 7.873], [1.151, 8.742, 0.688], [9.372, 11.254, 2.511], [8.676, 0.975, 4.88], [9.954, 2.323, 8.05], [10.873, 1.805, 3.742], [7.866, 3.529, 9.29], [2.065, 11.026, 5.188], [1.96, 6.901, 7.728], [1.035, 8.49, 3.962], [0.38, 0.648, 6.994], [4.434, 3.742, 1.186], [7.844, 2.846, 6.644], [4.035, 5.383, 7.612], [2.681, 10.687, 2.587], [9.754, 11.135, 8.506], [0.425, 9.295, 9.437], [4.074, 3.523, 4.858], [1.659, 3.644, 3.787], [4.97, 10.174, 7.177], [6.795, 4.421, 0.228], [3.159, 7.915, 1.995], [6.286, 8.536, 5.733], [4.49, 3.685, 9.713], [8.19, 5.916, 4.605], [8.71, 5.399, 2.15], [6.375, 8.157, 10.965], [0.575, 9.343, 6.482], [2.507, 10.661, 7.805], [2.473, 5.301, 9.769], [0.368, 1.21, 9.587], [7.514, 6.128, 9.698], [9.625, 8.529, 7.999], [9.384, 4.77, 11.082], [6.224, 8.032, 8.325], [9.885, 8.34, 5.034], [4.012, 1.003, 4.112], [3.855, 7.606, 6.015], [10.731, 4.325, 5.393], [5.356, 11.324, 9.39], [0.07, 6.652, 9.309], [5.124, 6.236, 1.345]], "Si": [[5.706, 4.715, 1.385], [10.833, 4.93, 6.894], [6.264, 7.168, 9.687], [8.801, 9.859, 8.473], [3.254, 10.931, 4.098], [9.911, 0.52, 3.928], [2.913, 4.506, 4.323], [4.033, 5.136, 9.229], [7.898, 4.717, 10.418], [10.793, 0.99, 8.28], [1.302, 5.761, 8.786], [11.264, 9.191, 4.9], [5.198, 11.209, 10.981], [4.189, 6.778, 2.541], [7.369, 9.388, 11.25], [9.608, 9.938, 1.605], [10.011, 5.146, 1.203], [0.483, 9.809, 10.96], [3.121, 6.355, 6.677], [4.658, 2.036, 5.18], [1.777, 1.108, 10.357], [6.256, 9.222, 7.212], [4.878, 8.336, 4.972], [8.702, 3.325, 7.92], [7.786, 2.315, 5.109], [1.431, 10.8, 6.648], [7.87, 4.848, 3.419]], "Ti": [[0.391, 7.599, 2.341], [9.894, 6.556, 4.918], [3.851, 2.693, 11.162], [4.122, 0.252, 8.018], [2.836, 9.561, 1.213], [11.318, 8.066, 8.118], [11.221, 3.559, 3.682]]}}, "run_times": ["melt and quench on the learned potential PET-MAD-S 1.6 (with VASP's single points, to correct its pressure), 6 runs (99 to 102 atoms): 5,680 to 7,002 s each on 4 vCPUs (AMD EPYC, Intel Xeon).", "r²SCAN+rVV10 relaxation in VASP, 6 runs (99 to 102 atoms): 260 to 1,578 s each on 16 vCPUs (AMD EPYC, Intel Xeon).", "r²SCAN response to a field in VASP, 4 runs (99 to 102 atoms): 835 to 1,835 s each on 16 vCPUs (AMD EPYC, Intel Xeon).", "r²SCAN+rVV10 force constants in VASP, 4 runs (99 to 102 atoms): 599 to 1,009 s each on 16 vCPUs (AMD EPYC).", "r²SCAN+rVV10 elastic constants in VASP, 6 runs (99 to 102 atoms): 783 to 1,537 s each on 16 vCPUs (AMD EPYC, Intel Xeon).", "HSE06 levels in VASP, 4 runs (99 to 102 atoms): 143 to 212 s each on 16 vCPUs (AMD EPYC).", "r²SCAN optical spectrum in VASP, 4 runs (99 to 102 atoms): 627 to 891 s each on 16 vCPUs (AMD EPYC).", "r²SCAN response to a field in VASP (again, by damped steps, as the Born charges had missed their sum rule), 2 runs (99 to 102 atoms): 1,043 to 1,167 s each on 16 vCPUs (Intel Xeon)."]}